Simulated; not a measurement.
{"formula": "Zn4TeSe3", "space_group": "P-43m", "property": "point defect", "of": {"defect": "Li on Zn's site"}, "method": {"name": "DD-RSH-CAM supercell at one k-point, with the atoms relaxed from where r²SCAN+rVV10 left them after a search in PBEsol, and corrected for its size, with r²SCAN+rVV10's changes of energy in a larger supercell of 96 atoms", "program": "VASP 6.6.1, with our DFT code for the band gap and the permittivities, and pydefect 0.10.1 for the correction", "known_error": "Four deep acceptors' levels were 0.4 to 1.2 eV deeper than measured; those tests had no larger supercell and no relaxation in the hybrid."}, "notes": ["Charges from +1 to −1 were calculated, in a supercell of 48 atoms whose images lie 10.0 Å apart. There, at one mean-value k-point, away from Γ, VASP relaxed eleven defect structures with PBEsol, and then, with r²SCAN+rVV10, the best at each charge that the defect held. A relaxation stops, often at its first step in the second functional, once it is predicted to gain under 4 meV more in the first or 8 meV in the second, and that gain is counted. One that runs out of steps may have up to 50 meV left. The size correction (after Kumagai and Oba) uses a static permittivity of 9.7.", "The remaining notes are on the crystal's structure and ground state.", "The gap in r²SCAN+rVV10 is typically 20 to 30% too narrow, by our tests.", "With spin–orbit coupling a gap in r²SCAN+rVV10 is usually too narrow, so it needn't be nearer the real one than the gap without."], "caution": "Some of these results are doubtful; see the notes after them.", "values": {"stable_charges": null, "transition_levels": null}, "structure": {"cell": {"a": 5.754}, "sites": [["Zn", "4e", 0.2591, 0.2591, 0.2591], ["Te", "1a", 0, 0, 0], ["Se", "3c", 0, 0.5, 0.5]], "relaxed_in": "r²SCAN+rVV10", "starting_structure": "an ordered model of a disordered alloy, made by putting other elements into a structure from the Materials Project or the Crystallography Open Database and relaxing it with the learned potential PET-OMat"}, "ground_state": {"method": "r²SCAN+rVV10", "program": "our DFT code", "energy_above_hull_meV_per_atom": 20, "magnetic_order": "none"}, "notes_on_the_results": {"notes": ["VASP then relaxed the perfect cell and four of the defect's structures in DD-RSH-CAM, on the same lattice but without dispersion forces. The perfect cell's atoms moved by up to 0.02 Å, which gained 0.01 eV, and the defect's structures were given the same moves beforehand. The valence-band top is the perfect cell's highest level, moved by r²SCAN's step from its k-point to the true top. The gap of 2.61 eV is DD-RSH-CAM's by our DFT code on r²SCAN's structure, less the 0.04 eV by which relaxing narrowed it at the cell's k-point. These values leave out spin–orbit coupling, which narrows the ground state's gap by 0.17 eV. DD-RSH-CAM's share of exact exchange falls from 100% at short range to 15% at long range, which is the inverse of the crystal's electronic permittivity, and is half way between at 0.4 Å.", "With r²SCAN+rVV10, VASP also relaxed the states that are stable or nearly so in a larger supercell, of 96 atoms whose images lie 14.1 Å apart, and corrected them likewise. That changed their energies by −0.07 eV at 0 and −0.02 eV at −1. DD-RSH-CAM wasn't run in that cell, and its energies at those charges are given the same changes.", "Its levels in DD-RSH-CAM aren't settled, since at a charge of 0 a carrier has a wide orbital, which in so small a cell gains up to 0.3 eV too much by exchange with itself.", "Counting from the valence-band top, the study from r²SCAN+rVV10's energies, in HSE06's gap of 2.1 eV, has (0/−1) at 0.22 eV. That puts (0/−1) 1.91 eV below HSE06's conduction-band bottom. That study's energy at a charge of 0 isn't plain r²SCAN's, whose self-interaction tends to spread a carrier. The trapped hole's energy is taken from its orbital, as calculated in the same structure without that carrier.", "These further numbers aren't settled. By DD-RSH-CAM's own states, at +1, 0 and −1, (+1/0) lies 0.05 eV above the valence-band top, and (0/−1) lies 0.31 eV above the valence-band top. The energy of so spread a hole depends on the cell. At its one k-point, the perfect crystal's highest filled level lies 0.50 eV below the valence-band top, and the hole gains up to 0.26 eV by exchange with itself."]}, "run_times": {"this_property": ["Our DFT code, r²SCAN DFPT permittivity and Born charges with their ground state (8 atoms, 5×5×5 k-mesh, 7×7×7 k-mesh for the density and further k-points of its own for the field's response): 69 s on 4 vCPUs (AMD EPYC).", "Our DFT code, RPA@r²SCAN dielectric matrix at one q-point with its ground state (8 atoms, 4 k-points, 795 empty bands, 150 eV screening cutoff): 10 s on 16 vCPUs (AMD EPYC).", "Our DFT code, DD-RSH-CAM single point (8 atoms, 54 k-points): 24 s on 16 vCPUs (AMD EPYC).", "Our DFT code, r²SCAN single point, 2 runs (8 atoms): 8 s (54 k-points) and 8 s (256 k-points) on 4 vCPUs (AMD EPYC).", "Our DFT code, r²SCAN single point with band energies, 3 runs (8 atoms): from 7 s (54 k-points, bands at 3 k-points) to 10 s (54 k-points, bands at 36 k-points) on 4 vCPUs (AMD EPYC), summing to 25 s.", "Our DFT code, HSE06 single point (8 atoms, 54 k-points): 17 s on 16 vCPUs (AMD EPYC).", "Our DFT code, r²SCAN DFPT Γ-point phonons, permittivity and Born charges with their ground state (8 atoms, 5×5×5 k-mesh, 7×7×7 k-mesh for the density and further k-points of its own for the field's response): 40 s on 16 vCPUs (AMD EPYC).", "pydefect, finite-size charge corrections, 17 runs: 2 to 5 s each on 4 vCPUs, summing to 47 s.", "Its runs, timed or not, include those on the perfect crystal, and the semilocal search for the defect's structures."]}}